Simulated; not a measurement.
{"formula": "Mn4Co8Ga3Al", "space_group": "R-3m", "property": "relaxed structure and formation energy", "method": {"name": "r²SCAN", "program": "dft", "known_error": "On magnetic metals in our tests, it missed measured formation enthalpies by 0.08 eV per atom and volumes by 2% on average. Its competing phases and elements may have used any of our builds. Put on one zero, their energies agreed within 0.13 meV per atom in nine of ten, but about one magnetic run in fifty ended in another state."}, "notes": ["A learned potential took the relaxation's first steps, and DFT finished it. No distortion of lower symmetry was looked for, except any that an order of spins or orbitals brings, so the crystal may be unstable against one.", "The hull is built from a list of measured and predicted phases of these elements, in the same method. Most of those were relaxed by a learned potential and then loosely by DFT, which in a few left the potential's cell as it was.", "In our tests the cohesive energies of 22 transition metals missed by 0.4 eV per atom on average, and a compound carries its elements' errors in proportion.", "The states at the Fermi level are averaged over about 0.1 eV.", "A label such as Mn1 counts that element's sites, in the structure's order.", "Our list of phases has no other structure of this formula, so none was compared.", "r²SCAN puts the magnetic metals Cr, Fe and Co too low in energy beside many of their compounds, so one that has been made can seem unstable, most of all where that element is among its competing phases. In our tests, the formation energies of CoSb, Co₂P, Zr₂Co, HfCo₂, FeGe, FeSi and Cr₃Si lay about 0.1 to 0.2 eV per atom above measured ones, but those of Pt's alloys with Cr or Fe (CrPt₃, FePt, FePt₃ and Fe₃Pt) lay about as far below.", "r²SCAN can give a metal moments that are too large, or that the real one lacks, and can choose the wrong order."], "values": {"formation_energy_eV_per_atom": -0.262, "energy_above_hull_meV_per_atom": 0, "cohesive_energy_eV_per_atom": 4.19, "band_gap_eV": 0.0, "states_at_fermi_level_per_eV_per_atom": 0.37, "unenhanced_sommerfeld_coefficient_mJ_per_K2_per_mol_of_atoms": 0.88, "density_g_per_cm3": 8.27, "volume_Å3_per_atom": 11.64, "magnetic_order": "ferrimagnetic", "kind_of_order_is_decided_in_this_method": true, "net_moment_μB_per_formula_unit": 0.01, "dimensions_of_bonding": 3, "is_polar": false, "nearest_neighbours_Å": {"Mn–Co": 2.43, "Co–Ga": 2.46, "Co–Al": 2.48}, "neighbours": {"Mn1": "8 Co at 2.43 to 2.51 Å, 3 Al at 2.82 Å and 3 Ga at 2.89 Å", "Mn2": "8 Co at 2.44 to 2.51 Å and 6 Ga (3 at 2.83 and 3 at 2.89 Å)", "Co1": "4 Ga (3 at 2.46 and 1 at 2.52 Å), 4 Mn (1 at 2.49 and 3 at 2.51 Å) and 6 Co (3 at 2.81 and 3 at 2.87 Å)", "Co2": "4 Mn (1 at 2.43 and 3 at 2.45 Å), 1 Ga at 2.46 Å, 3 Al at 2.48 Å and 6 Co at 2.87 Å", "Co3": "4 Mn (1 at 2.44 and 3 at 2.45 Å), 4 Ga (1 at 2.46 and 3 at 2.48 Å) and 6 Co at 2.87 Å", "Co4": "3 Ga at 2.46 Å, 4 Mn (1 at 2.49 and 3 at 2.51 Å), 1 Al at 2.51 Å and 6 Co (3 at 2.81 and 3 at 2.87 Å)", "Ga1": "8 Co (6 at 2.48 and 2 at 2.52 Å) and 6 Mn at 2.83 Å", "Ga2": "8 Co at 2.46 Å and 6 Mn at 2.89 Å", "Al": "8 Co (6 at 2.48 and 2 at 2.51 Å) and 6 Mn at 2.82 Å"}, "shortest_distances_of_other_pairs_Å": {"Mn–Mn": 3.94}, "lowest_mixture_of_other_formulas": [{"formula": "Mn4Co11Ga5", "space_group": "R-3m", "share_of_atoms": 0.694, "formation_energy_eV_per_atom": -0.213, "structure_is_by_analogy": true}, {"formula": "CoAl", "space_group": "Pm-3m", "share_of_atoms": 0.125, "formation_energy_eV_per_atom": -0.537, "structure_is_from": "the Materials Project"}, {"formula": "Mn2Co", "space_group": "I4/mmm", "share_of_atoms": 0.125, "formation_energy_eV_per_atom": -0.227, "structure_is_from": "our own calculations"}, {"formula": "Mn2CoGa", "space_group": "Cmcm", "share_of_atoms": 0.056, "formation_energy_eV_per_atom": -0.277, "structure_is_from": "our own calculations"}], "energy_above_that_mixture_meV_per_atom": -3}, "structure": {"cell": {"a": 4.036, "c": 39.598}, "sites": [["Mn", "6c", 0, 0, 0.1265], ["Mn", "6c", 0, 0, 0.3737], ["Co", "6c", 0, 0, 0.0637], ["Co", "6c", 0, 0, 0.1878], ["Co", "6c", 0, 0, 0.3121], ["Co", "6c", 0, 0, 0.4366], ["Ga", "3a", 0, 0, 0], ["Ga", "6c", 0, 0, 0.2499], ["Al", "3b", 0, 0, 0.5]], "relaxed_in": "r²SCAN", "before_relaxation": {"source": "a guess, made by putting other elements into another crystal's structure, and relaxing or resizing it with learned potentials", "space_group": "R-3m", "cell": {"a": 4.02, "c": 39.382}, "sites": [["Mn", "6c", 0, 0, 0.125], ["Mn", "6c", 0, 0, 0.375], ["Co", "6c", 0, 0, 0.0627], ["Co", "6c", 0, 0, 0.1874], ["Co", "6c", 0, 0, 0.3124], ["Co", "6c", 0, 0, 0.4376], ["Ga", "3a", 0, 0, 0], ["Ga", "6c", 0, 0, 0.2498], ["Al", "3b", 0, 0, 0.5]]}}, "notes_on_the_results": {"notes": ["The formation energy is relative to antiferromagnetic δ-Mn (lower in r²SCAN than its usual form), ferromagnetic fcc Co (lower in r²SCAN than its usual form), α-Ga and fcc Al.", "The relaxed crystal is itself among the listed phases, one built by analogy with a form of Mn₄Co₈Ga₃Ge.", "Against the structure on which the magnetic orders were first compared, the lowest one's relaxation shifts atoms by up to 0.05 Å."]}, "run_times": {"relaxation_and_ground_state": ["The learned potential PET-OMat, first guess at the structure, which DFT may not use (16 atoms): 10 s on 4 vCPUs (AMD EPYC).", "r²SCAN single point, 2 runs (16 atoms): 13 s (256 k-points, light settings) and 21 s (64 k-points, spin-polarised) on 4 vCPUs (Intel Xeon).", "r²SCAN single point, 67 runs (spin-polarised): from 7 s (16 atoms, 256 k-points, light settings) to 67 s (64 atoms, 100 k-points, light settings) on 16 vCPUs, summing to 21 min.", "r²SCAN relaxation, 5 runs (spin-polarised): from 15 s (16 atoms, 256 k-points, 5 steps) to 2.2 min (64 atoms, 60 k-points, 7 steps) on 16 vCPUs, summing to 4.0 min.", "r²SCAN single point with band energies (16 atoms, 1,352 k-points, bands at 111 k-points, spin-polarised): 85 s on 16 vCPUs (Intel Xeon).", "Together these used 7.0 vCPU-hours."]}}